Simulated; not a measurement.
{"formula": "Ag3Cu3P2S8", "space_group": "P1", "property": "point defect", "of": {"defect": "Ag vacancy", "site": ["Ag", "1a", 0, 0, 0]}, "method": {"name": "r²SCAN supercell at one k-point, searched from several starting structures in PBEsol, corrected for its size, and set against HSE06's band edges", "program": "VASP 6.6.1, with our DFT code for the band edges and the permittivity, and pydefect 0.10.1 for the correction", "known_error": "This sort of defect wasn't checked systematically, but donors' levels deeper than 0.1 eV were 0.4 eV from measured ones on average, and anion vacancies' 0.6 eV; formation energies were 0.5 eV off for Schottky and Frenkel pairs, nearly all in halides, and a like calculation of neutral oxygen vacancies was 0.8 eV off."}, "notes": ["The remaining notes are on the crystal's structure and ground state.", "r²SCAN puts Cu's and Ag's filled d levels too high, so such a compound's gap is typically 0.6 to 1.1 eV too narrow, and can close."], "caution": "Some of these results are doubtful; see the notes after them.", "values": {"host_band_gap_eV": 2.33, "stable_charges": [0, -1], "transition_levels": [{"charges": "0/-1", "above_valence_band_eV": 0.13, "below_conduction_band_eV": 2.2, "kind": "shallow acceptor"}], "formation_energy_with_fermi_level_at_valence_band_top_eV": {"0": 0.52, "-1": 0.65}, "formation_energy_with_fermi_level_in_mid_gap_eV": -0.52, "growth_for_these_energies": {"favours_the_defect": "most", "chemical_potentials_from_elements_at_0_K_eV": {"Ag": -0.43}, "in_equilibrium_with": ["the phases into which the crystal would decompose, in its place", "solid AgCu₂PS₄ from the Materials Project", "solid Cu₂PS₄ from Alexandria"]}, "opposite_growth": {"chemical_potentials_from_elements_at_0_K_eV": {"Ag": 0.0}, "in_equilibrium_with": ["the phases into which the crystal would decompose, in its place", "elemental Ag"], "adds_to_formation_energy_eV": 0.43}}, "structure": {"cell": {"a": 6.261, "b": 6.365, "c": 7.705, "alpha": 89.59, "beta": 89.63, "gamma": 89.48}, "sites": [["Ag", "1a", 0, 0, 0], ["Ag", "1a", 0.0079, 0.474, 0.7398], ["Ag", "1a", 0.4834, 0.2983, 0.4914], ["Cu", "1a", 0.0023, 0.4863, 0.2464], ["Cu", "1a", 0.4877, 0.8577, 0.7512], ["Cu", "1a", 0.494, 0.8416, 0.2468], ["P", "1a", 0.4944, 0.3482, 0.0019], ["P", "1a", 0.9805, 0.974, 0.4919], ["S", "1a", 0.313, 0.9351, 0.4967], ["S", "1a", 0.3624, 0.5026, 0.2161], ["S", "1a", 0.4001, 0.0326, 1.0012], ["S", "1a", 0.4005, 0.5022, 0.7772], ["S", "1a", 0.821, 0.363, 0.0141], ["S", "1a", 0.8521, 0.8471, 0.7159], ["S", "1a", 0.859, 0.8161, 0.278], ["S", "1a", 0.8894, 0.2846, 0.4752]], "relaxed_in": "r²SCAN", "starting_structure": "a calculated one from the Materials Project"}, "ground_state": {"method": "r²SCAN", "program": "our DFT code", "energy_above_hull_meV_per_atom": 6, "magnetic_order": "none"}, "notes_on_the_results": {"notes": ["Charges from +1 to −1 were calculated, in a supercell of 64 atoms whose images lie 11.8 Å apart. There, at one mean-value k-point, away from Γ, VASP relaxed ten defect structures with PBEsol, and then, with r²SCAN, the best at each charge that the defect held. A relaxation stops, often at its first step in the second functional, once it is predicted to gain under 4 meV more in the first or 8 meV in the second, and that gain is counted. One that runs out of steps may have up to 50 meV left. The size correction (after Kumagai and Oba) uses a static permittivity of 9.3 to 9.9 by axis. Of three sites it is on the one that is lowest at a charge of −1, by 0.02 and 0.04 eV in PBEsol. Its other charges were started only there, and on another site its levels may differ.", "Aligned by the mean electrostatic potential, HSE06's valence-band top lies 0.65 eV below r²SCAN's, and its conduction-band bottom 0.22 eV above r²SCAN's, whose gap is 1.47 eV with the supercell's settings. Unless it is said below, a deep level stays put while those edges move, so its depth changes by that edge's shift.", "The level (0/−1) is shallow: no deeper state of its hole was found by a search that began in PBEsol, and a hydrogen-like model with a calculated band mass of 0.84 free-electron masses binds it by roughly 0.13 eV.", "At a charge of −1, its 4 nearest S (at first 2.52 to 2.59 Å away) move by up to 0.3 Å inwards.", "These energies put the crystal 6 meV per atom above its competing phases of other formulas, which is within the functional's error, so it is taken as level with them, which narrows the chemical potentials' range or fixes them.", "With the Fermi level at the valence-band top, the formation energy is 1.44 eV at a charge of +1. By these runs that charge is never stable, and in a larger cell the defect may not keep it.", "With the Fermi level less than 1.69 eV below the conduction-band bottom its energy is below zero, so it would form until it had pushed the Fermi level back."]}, "run_times": {"this_property": ["Our DFT code, r²SCAN single point (16 atoms, 36 k-points): 21 s on 4 vCPUs (AMD EPYC).", "Our DFT code, HSE06 single point with band energies (16 atoms, 54 k-points, bands at 4 k-points): 3.0 min on 32 vCPUs (AMD EPYC).", "Our DFT code, r²SCAN single point with band energies (16 atoms, 64 k-points, bands at 4 k-points): 13 s on 16 vCPUs (AMD EPYC).", "Our DFT code, r²SCAN DFPT Γ-point phonons, permittivity and Born charges with their ground state (16 atoms, 54 k-points, further k-points of its own for the field's response): 3.4 min on 16 vCPUs (AMD EPYC).", "pydefect, finite-size charge corrections, 9 runs: 2 to 3 s each on 4 vCPUs, summing to 24 s.", "Its runs, timed or not, include those on the perfect crystal, and any on an element, but not those behind its hull of competing phases."]}}